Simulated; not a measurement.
{"series": "Capture at the levels of C_Si–N_i in silicon", "what_changes": "the charge", "about": "These values are gathered from the members' own records, and the series may have further members that aren't given here. A pair of members is compared in the methods that have both. The methods disagree on it if two put it in opposite orders, each by more than any stated margin, and it's otherwise too close to tell if one is within that margin. Signs are counted likewise. A percentage is null where the mean size is within the margin. Agreement between methods doesn't show that they're right.", "quantities": [{"quantity": "the level above the valence band, in eV", "methods_and_checks": ["DFT, in supercells of 120 to 224 sites, with the screened hybrid HSE06, r²SCAN with 1/ε∞ of exact exchange (DD-r²SCAN), the middle-range hybrid HISS and plain r²SCAN. Each has its own band edges and its own curves, along the line between the two charges' minima. A small v is a vacancy. HSE06's levels passed their lab check, missing 55 measured ones, mostly in Si, Ge and GaN, by 0.13 eV on average (10% of the gap), while HISS's and r²SCAN's failed it. HSE06's differences within a host missed by 0.14 eV, nearly their own mean size, its only three in oxides were about 0.4 eV too shallow, and no gate oxide or silicon nitride was checked."], "members": [{"member": "(+1/0)", "note": "Its own record has further notes.", "HSE06": 0.44, "DD-r²SCAN": 0.36, "HISS": 0.63, "r²SCAN": 0.16}, {"member": "(0/-1)", "HSE06": 0.98, "DD-r²SCAN": 0.98, "HISS": 1.31, "r²SCAN": 0.72}], "agreement": {"margin": 0.03, "all methods": {"on_each_member's_sign": {"agree": 2, "disagree": 0}, "on_each_pair's_order": {"agree": 1, "disagree": 0}}, "DD-r²SCAN against HSE06": {"on_each_member's_sign": {"agree": 2, "disagree": 0}, "on_each_pair's_order": {"agree": 1, "disagree": 0}, "mean_difference": -0.04, "mean_absolute_difference_as_percent_of_the_mean_size": 5.6, "mean_absolute_difference_in_changes_between_members_as_percent_of_their_mean_size": 14.8}, "HISS against HSE06": {"on_each_member's_sign": {"agree": 2, "disagree": 0}, "on_each_pair's_order": {"agree": 1, "disagree": 0}, "mean_difference": 0.26, "mean_absolute_difference_as_percent_of_the_mean_size": 36.6, "mean_absolute_difference_in_changes_between_members_as_percent_of_their_mean_size": 25.9}, "r²SCAN against HSE06": {"on_each_member's_sign": {"agree": 2, "disagree": 0}, "on_each_pair's_order": {"agree": 1, "disagree": 0}, "mean_difference": -0.27, "mean_absolute_difference_as_percent_of_the_mean_size": 38.0, "mean_absolute_difference_in_changes_between_members_as_percent_of_their_mean_size": 3.7}}}, {"quantity": "the mean of the two charges' relaxation energies, in eV", "methods_and_checks": ["DFT, in supercells of 120 to 224 sites, with the screened hybrid HSE06, r²SCAN with 1/ε∞ of exact exchange (DD-r²SCAN), the middle-range hybrid HISS and plain r²SCAN. Each has its own band edges and its own curves, along the line between the two charges' minima. A small v is a vacancy. These missed their lab check: 20 in HSE06, mostly in GaN, were too large by 0.17 eV on average (53% of their mean), as an offset and not a factor, though changes within a host were good to 28%."], "members": [{"member": "(+1/0)", "note": "Its own record has further notes.", "HSE06": 0.21, "DD-r²SCAN": 0.21, "HISS": 0.24, "r²SCAN": 0.18}, {"member": "(0/-1)", "HSE06": 0.17, "DD-r²SCAN": 0.16, "HISS": 0.19, "r²SCAN": 0.14}], "agreement": {"margin": 0.03, "all methods": {"on_each_member's_sign": {"agree": 2, "disagree": 0}, "on_each_pair's_order": {"agree": 1, "disagree": 0}}, "DD-r²SCAN against HSE06": {"on_each_member's_sign": {"agree": 2, "disagree": 0}, "on_each_pair's_order": {"agree": 1, "disagree": 0}, "mean_difference": -0.005, "mean_absolute_difference_as_percent_of_the_mean_size": 2.6, "mean_absolute_difference_in_changes_between_members_as_percent_of_their_mean_size": 25.0}, "HISS against HSE06": {"on_each_member's_sign": {"agree": 2, "disagree": 0}, "on_each_pair's_order": {"agree": 1, "disagree": 0}, "mean_difference": 0.025, "mean_absolute_difference_as_percent_of_the_mean_size": 13.2, "mean_absolute_difference_in_changes_between_members_as_percent_of_their_mean_size": 25.0}, "r²SCAN against HSE06": {"on_each_member's_sign": {"agree": 2, "disagree": 0}, "on_each_pair's_order": {"agree": 1, "disagree": 0}, "mean_difference": -0.03, "mean_absolute_difference_as_percent_of_the_mean_size": 15.8, "mean_absolute_difference_in_changes_between_members_as_percent_of_their_mean_size": 0.0}}}]}